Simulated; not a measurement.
{"formula": "VCuSb", "space_group": "P4/nmm", "property": "magnetic ordering temperature, exchange couplings and magnons", "method": {"name": "r²SCAN linear response, with a classical Monte Carlo", "program": "The DFT code and UppASD 6.0.2"}, "notes": ["The spins are turned slightly, with all the electrons free to relax, and the energy is mapped on E = −Σ J e·e over pairs of unit vectors, so a positive J favours parallel spins.", "The Curie–Weiss temperature is much rougher than an ordering temperature, and can have the wrong sign where couplings compete.", "A coupling's neighbours are the number of such pairs that an atom of its first site has, on average.", "The values leave out spin–orbit coupling."], "caution": "Some of these results are doubtful; see the notes after them.", "values": {"neel_temperature_K": 510, "mean_field_temperature_K": 974, "curie_weiss_temperature_K": -1000, "model_keeps_the_order": true, "magnon_bandwidth_meV": 450, "fastest_magnon_speed_km_per_s": 120, "mean_spins_with_what_they_induce_μB": {"V": 1.4}, "chief_couplings": [{"pair": "V–V", "distance_Å": 2.76, "neighbours": 4, "spins": "opposed", "J_meV": -70.1}, {"pair": "V–V", "distance_Å": 3.91, "neighbours": 4, "spins": "parallel", "J_meV": -19.1}, {"pair": "V–V", "distance_Å": 5.53, "neighbours": 4, "spins": "parallel", "J_meV": 14.8}, {"pair": "V–V", "distance_Å": 6.18, "neighbours": 8, "spins": "opposed", "J_meV": 1.9}, {"pair": "V–V", "distance_Å": 6.56, "neighbours": 2, "spins": "parallel", "J_meV": 4.1}, {"pair": "V–V", "distance_Å": 7.63, "neighbours": 8, "spins": "parallel", "J_meV": -2.0}, {"pair": "V–V", "distance_Å": 13.81, "neighbours": 4, "spins": "opposed", "J_meV": 4.3}, {"pair": "V–V", "distance_Å": 13.81, "neighbours": 8, "spins": "opposed", "J_meV": 0.0}]}, "structure": {"origin_choice": 2, "cell": {"a": 3.907, "c": 6.559}, "sites": [["V", "2a", 0.75, 0.25, 0], ["Cu", "2c", 0.25, 0.25, 0.2824], ["Sb", "2c", 0.25, 0.25, 0.6936]], "relaxed_in": "r²SCAN", "starting_structure": "a calculated one from the Alexandria database"}, "ground_state": {"method": "r²SCAN", "program": "dft", "energy_above_hull_meV_per_atom": 44, "magnetic_order": "antiferromagnetic"}, "notes_on_the_results": {"notes": ["The state that began with all its spins parallel has lost its moments, and lies 77 meV per spin above this order in r²SCAN, which is far less than parallel spins do in the model. So its spins don't follow the model, and none of these values can be relied on.", "In this calculation it is a metal.", "All of one atom's couplings add up to: V +252 meV. In such a sum each counts as positive where it favours this order. The model fades them out between 12 and 24 Å, and each sum is of the faded ones, though the chief couplings are given whole. In the model, parallel spins lie 256 meV per spin above this order, with the structure held.", "In the model this order is stable against every small turn, so no spiral, canting or other order lies lower.", "In one direction its order has next to no stiffness, since its layers or chains are hardly coupled or since couplings cancel, and a lone layer or chain of such spins never quite orders. So the Monte Carlo's figure is only an estimate: the temperature at which the order spreads across the finite sample that was simulated, or across one of its layers. Whether and where the real crystal orders would depend on its anisotropy and on quantum fluctuations, which are left out. Couplings that oppose this order cancel 40% of those that favour it. The Monte Carlo's figure is sensitive to errors in that share.", "The magnons are from linear spin-wave theory without anisotropy. The long waves' speed in the slowest direction couldn't be settled. The higher magnons would be broadened by the electrons' spin flips.", "The response is on a k-mesh of 1,000 points, with a smearing of 0.1 eV.", "A metal's distant couplings converge slowly. In our test on 142 metals of up to 16 atoms, by the force theorem, a k-mesh 1.5 times as fine, with the couplings faded out by 36 Å, changed the mean-field temperature by a median 1%. It changed those stiffnesses and magnon speeds that we would give as values by a median 3%, and one in ten by over 14%, and it reversed the order's stability against small turns in 9 of the metals.", "The remaining notes are on the crystal's structure and ground state.", "Only some starts reach its moments, and DFT often gives such a metal moments that the real one lacks, so this one's may not be real."]}, "run_times": {"this_property": ["r²SCAN single point (6 atoms, 150 k-points, spin-polarised, light settings): 9 s on 4 vCPUs (AMD EPYC).", "r²SCAN single point with exchange couplings (6 atoms, 1,000 k-points, spin-polarised): 7.0 min on 4 vCPUs (Intel Xeon).", "UppASD, classical Heisenberg Monte Carlo temperature scan with the model's ground state and spin waves (2 spins and 1,158 couplings per cell, supercells of some thousands of spins): 4.1 min on 4 vCPUs (Intel Xeon).", "Together these used 45 vCPU-minutes."]}}